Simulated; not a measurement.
{"formula": "Dy3CuSnSe7", "space_group": "P6_3", "property": "electric field gradients and quadrupole couplings", "method": {"name": "r²SCAN", "program": "our DFT code", "known_error": "In our tests on 74 crystals, 83 quadrupole couplings of various elements lay typically 10% from the measured ones, and within 25% four times in five, though small ones can be far off."}, "notes": ["The gradients are for atoms at rest. Vzz is the tensor's principal value of largest size. A coupling is the size of eQVzz/h, for the isotope's tabulated quadrupole moment Q (Stone, IAEA, INDC(NDS)-0833, 2021). A site's number counts its element's sites in the structure's order.", "Spin–orbit coupling is left out, which can move the gradients at and beside Sn. In our tests it moved some heavy elements' by next to nothing, and Bi's in Bi₂Se₃ by over half.", "Any hyperfine field from the 4f moments of Dy is left out.", "The remaining notes are on the crystal's structure and ground state.", "Dy is calculated as trivalent, with its 4f electrons held in the core, so their moment and levels are left out. Its PAW file is pslibrary's, regenerated with an added f projector that was set by agreement with VASP.", "r²SCAN puts Cu's and Ag's filled d levels too high, so such a compound's gap is typically 0.6 to 1.1 eV too narrow, and can close.", "The ground state's values with spin–orbit coupling are our DFT code's without it, plus the changes that VASP finds in r²SCAN, since our DFT code can't add it with our PAW files that hold 4f electrons in the core."], "values": {"sites": {"Dy": {"Vzz_1e21_V_per_m2": null}, "Cu": {"Vzz_1e21_V_per_m2": 8.3, "asymmetry": 0.0, "Vzz_axis": "along c", "isotope": "63Cu", "quadrupole_coupling_size_MHz": 44.1, "highest_NQR_line_MHz": 22.1}, "Sn": {"Vzz_1e21_V_per_m2": -2.06, "asymmetry": 0.0}, "Se1": {"Vzz_1e21_V_per_m2": 32.0, "asymmetry": 0.0}, "Se2": {"Vzz_1e21_V_per_m2": 26.3, "asymmetry": 0.11}, "Se3": {"Vzz_1e21_V_per_m2": 5.96, "asymmetry": 0.38}}}, "structure": {"cell": {"a": 10.17, "c": 6.505}, "sites": [["Dy", "6c", 0.1554, 0.3584, 0], ["Cu", "2a", 0, 0, 0.394], ["Sn", "2b", "1/3", "2/3", 0.5712], ["Se", "2b", "1/3", "2/3", 0.1829], ["Se", "6c", 0.0795, 0.5576, 0.7521], ["Se", "6c", 0.119, 0.2637, 0.4214]], "relaxed_in": "r²SCAN", "starting_structure": "a calculated one from the Materials Project"}, "ground_state": {"method": "r²SCAN", "program": "our DFT code", "energy_above_hull_meV_per_atom": 30, "magnetic_order_without_4f_moments": "none"}, "notes_on_the_results": {"notes": ["In 10²¹ V/m², Vzz comes out as −10.3 (asymmetry 0.31) at Dy. That isn't given as a value, since the 4f electrons are frozen as a round shell, which leaves out their own gradient.", "By Löwdin's projections, Cu's d orbitals hold 9.78 electrons, and dxy + dx²−y² − (dxz + dyz)/2 − dz² is −0.08, with z along the axis of Vzz. These counts move charge from anions to cations, so they compare only between sites with like neighbours, and to about 0.03 electron. A positive imbalance makes Vzz more positive, but uneven p orbitals, which aren't counted, often outweigh it."]}, "run_times": {"this_property": ["Our DFT code, r²SCAN single point with electric field gradients (24 atoms, 96 k-points): 28 s on 16 vCPUs (AMD EPYC).", "Our DFT code, r²SCAN single point (24 atoms, 96 k-points): 42 s on 16 vCPUs (AMD EPYC).", "Together these used 19 vCPU-minutes."]}}